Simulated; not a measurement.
{"formula": "TlMo2O2Cl7", "space_group": "P-1", "property": "refractive index and optical absorption", "method": {"name": "r²SCAN+U+rVV10 by independent particles, moved to HSE06's gap, without excitons, local fields, phonons or spin–orbit coupling", "program": "dft", "known_error": "We have no test on magnets, and in our tests on 54 other crystals with direct gaps over 1.2 eV, it missed the refractive index measured below the gap by 3% on average."}, "notes": ["In a magnet one shift for all transitions is crude, and those within an ion's own shell, which colour many such crystals, are missing. With Tl, spin–orbit coupling could lower the edge by anything from almost nothing to about 1.2 eV, and no value from this spectrum is corrected for that. If p, d or f levels of Tl form a band edge, spin–orbit coupling mixes them, which can brighten a weak or forbidden transition, though not one that parity forbids, and can shrink the spread between polarisations.", "Spin–orbit coupling, which is left out, may change the gap and this spectrum.", "The onsets share the error of HSE06's gap. In our one test on a magnet of a 4d or 5d metal HSE06's gap was about 2 eV wider than the measured one, and in 44 magnetic insulators of 3d metals it missed by 0.7 eV on average.", "Coordinates of k are in the reciprocal axes of the conventional cell.", "The remaining notes are on the crystal's structure and ground state.", "r²SCAN+U+rVV10 can choose the wrong magnetic order, or give one to a crystal that really has none.", "A U can give moments to a compound with one d electron that really has none, as it does the metal SrVO₃, and VO₂, whose ions really pair."], "caution": "The crystal's structure or ground state is in some doubt; see the notes after the results.", "structure": {"cell": {"a": 6.85, "b": 9.116, "c": 9.927, "alpha": 105.28, "beta": 90.28, "gamma": 107.77}, "sites": [["Tl", "2i", 0.2298, 0.2592, 0.4366], ["Mo", "2i", 0.218, 0.6414, 0.2885], ["Mo", "2i", 0.3609, 0.1288, 0.9066], ["O", "2i", 0.0057, 0.4886, 0.231], ["O", "2i", 0.243, 0.2651, 0.9404], ["Cl", "2i", 0.0785, 0.8564, 0.3438], ["Cl", "2i", 0.0908, 0.8898, 0.845], ["Cl", "2i", 0.2483, 0.6604, 0.5291], ["Cl", "2i", 0.2821, 0.6876, 0.054], ["Cl", "2i", 0.4104, 0.0982, 0.1349], ["Cl", "2i", 0.417, 0.092, 0.6635], ["Cl", "2i", 0.4724, 0.5106, 0.2618]], "relaxed_in": "r²SCAN+U+rVV10 (U = 2.7 eV on Mo)", "starting_structure": "a calculated one from the Materials Project"}, "values": {"refractive_index_at_long_wavelengths": 2.09, "electronic_permittivity": 4.38, "refractive_index_at_589_nm": 2.19, "refractive_index_at_589_nm_by_polarisation": {"at 14° from a": 2.17, "at 18° from b": 2.2, "at 33° from c": 2.21}, "birefringence_at_long_wavelengths": 0.025, "birefringence_at_589_nm": 0.034, "abbe_number": null, "onset_of_direct_absorption_at_1_per_μm_eV": 2.9, "onset_above_band_gap_eV": 0.21, "onset_of_direct_absorption_at_10_per_μm_eV": 3.58, "direct_absorption_at_589_nm_per_μm": 0, "efficiency_of_an_ideal_solar_cell_0.5_μm_thick_by_direct_absorption_percent": 5.8}, "ground_state": {"method": "r²SCAN+U+rVV10", "program": "dft", "energy_above_hull_meV_per_atom": 30, "magnetic_order": "antiferromagnetic"}, "notes_on_the_results": {"notes": ["Every transition is moved up by 0.17 eV, which makes the least direct gap 2.69 eV, as in HSE06. That is also its band gap.", "The transition across r²SCAN+U+rVV10's least direct gap, at the zone-boundary point k = (0.5, −0.5, 0), is weak: its Kane energy 2|p|²/m is 0.02 eV, as a mean over polarisations. The first transition at that point whose mean Kane energy is 1 eV or more lies 2.60 eV higher.", "Some polarisation reaches 1 per μm at 2.84 eV, and at 3.07 eV all of them do, a spread of 0.22 eV. The first polarisation lies at 53° from b and the last at 32° from b, 54° apart. In between, the strongest absorption falls back to 1.0 per μm, at 2.87 eV.", "Up to 10 eV, the mean ε₂, smoothed by 0.1 eV, has a peak of 7.3 at 7.0 eV.", "The mean index rises by 0.0947 from 656 to 486 nm, for an Abbe number of 12.6, which doesn't count, since the crystal absorbs at or near those wavelengths.", "Sunlight (AM1.5G) offers 4.0 mA/cm² above the band gap of 2.69 eV, of which a film 500 nm thick on a mirror, with no reflection at its front, absorbs 2.6. With only the radiative loss of a perfect absorber with that gap, a film's efficiency would be 5.8%.", "The remaining notes are on the crystal's structure and ground state.", "The gap in r²SCAN+U+rVV10 may be too narrow, but a U on Mo or W can also open a gap in a crystal that is really a metal."]}, "run_times": {"this_property": ["HSE06 single point with band energies, 2 runs (24 atoms, 18 k-points, bands at 8 k-points, spin-polarised): 76 to 83 s each on 32 vCPUs (AMD EPYC).", "PBEsol+U single point, 2 runs (24 atoms, 6 k-points, spin-polarised): 17 s each on 4 vCPUs (AMD EPYC).", "PBEsol+U search for the lowest filling of the orbitals (24 atoms, 6 k-points, spin-polarised, light settings): 24 s on 4 vCPUs (AMD EPYC).", "r²SCAN+U+rVV10 single point with independent-particle optics (24 atoms, 72 k-points, 227 bands, k·p interpolation between the k-points, spin-polarised): 3.8 min on 16 vCPUs (AMD EPYC).", "r²SCAN+U+rVV10 single point with independent-particle optics (24 atoms, 72 k-points, 1 k-point for the optics, 67 empty bands, spin-polarised): 5.5 min on 16 vCPUs (Intel Xeon).", "Together these used 3.9 vCPU-hours."]}}